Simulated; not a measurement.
{"formula": "C13H9NO4", "space_group": "P-1", "property": "refractive index and optical absorption", "method": {"name": "r²SCAN+rVV10 by independent particles, moved to HSE06's gap, without excitons, local fields, phonons or spin–orbit coupling", "program": "dft", "known_error": "In our tests on three crystals of molecules or rare-gas atoms the refractive index was 6 to 9% too high, partly because their relaxed cells are denser than the measured ones."}, "notes": ["Local fields, which are strong in a molecule or a molecular ion, would lower the index most along its bonds, and can halve the birefringence, though they hardly changed a carbonate's.", "The onsets rest on HSE06's gap, which is too narrow in such crystals, and leave out excitons, which lower a real edge and so take back much of that error, or reverse it. In our two tests, that gap lay 0.3 and 0.4 eV above the measured edge of absorption.", "Coordinates of k are in the reciprocal axes of the conventional cell."], "caution": "The crystal's structure or ground state is in some doubt; see the notes after the results.", "values": {"refractive_index_at_long_wavelengths": 2.15, "electronic_permittivity": 4.92, "refractive_index_at_589_nm": 1.63, "refractive_index_at_589_nm_by_polarisation": {"at 30° from c": 1.31, "at 39° from b": 1.41, "at 51° from a": 2.16}, "birefringence_at_long_wavelengths": 1.285, "birefringence_at_589_nm": 0.844, "abbe_number": null, "onset_of_direct_absorption_at_1_per_μm_eV": 1.62, "onset_above_band_gap_eV": 0.04, "onset_of_direct_absorption_at_10_per_μm_eV": 1.65, "direct_absorption_at_589_nm_per_μm": 28, "efficiency_of_an_ideal_solar_cell_0.5_μm_thick_by_direct_absorption_percent": 17.7}, "structure": {"cell": {"a": 6.867, "b": 8.591, "c": 9.353, "alpha": 68.68, "beta": 79.23, "gamma": 75.98}, "sites": [["C", "2i", 0.0145, 0.3533, 0.2248], ["C", "2i", 0.0164, 0.7728, 0.4527], ["C", "2i", 0.0303, 0.8393, 0.2908], ["C", "2i", 0.1354, 0.3237, 0.4618], ["C", "2i", 0.1355, 0.7384, 0.6934], ["C", "2i", 0.1493, 0.3841, 0.3017], ["C", "2i", 0.1544, 0.8053, 0.5283], ["C", "2i", 0.1708, 0.9369, 0.2049], ["C", "2i", 0.2356, 0.29, 0.7041], ["C", "2i", 0.2613, 0.3551, 0.5482], ["C", "2i", 0.2691, 0.6997, 0.9227], ["C", "2i", 0.2998, 0.9035, 0.4405], ["C", "2i", 0.3056, 0.9685, 0.2821], ["H", "2i", 0.0327, 0.3964, 0.1001], ["H", "2i", 0.1244, 0.7439, 0.9813], ["H", "2i", 0.1755, 0.9899, 0.0803], ["H", "2i", 0.2665, 0.4553, 0.2371], ["H", "2i", 0.2995, 0.5609, 0.9561], ["H", "2i", 0.3758, 0.4314, 0.4919], ["H", "2i", 0.3904, 0.74, 0.952], ["H", "2i", 0.4046, 0.9271, 0.4996], ["H", "2i", 0.4151, 0.0467, 0.2144], ["O", "2i", 0.1007, 0.1903, 0.7882], ["O", "2i", 0.2696, 0.7739, 0.7587], ["O", "2i", 0.3158, 0.2562, 0.9403], ["O", "2i", 0.4779, 0.4129, 0.7356], ["N", "2i", 0.35, 0.3214, 0.7982]], "relaxed_in": "r²SCAN+rVV10", "starting_structure": "a measured one from the Crystallography Open Database"}, "ground_state": {"method": "r²SCAN+rVV10", "program": "dft", "energy_above_hull_meV_per_atom": 372, "magnetic_order": "none"}, "notes_on_the_results": {"notes": ["Every transition is moved up by 0.53 eV, which makes the least direct gap 1.62 eV, as in HSE06. The band gap in HSE06 is 1.59 eV, and without phonons nothing is absorbed between the two.", "The transition across r²SCAN+rVV10's least direct gap, at the zone-boundary point k = (0.5, 0, 0.5), is weak: its Kane energy 2|p|²/m is 0.44 eV, as a mean over polarisations. The first transition at that point whose mean Kane energy is 1 eV or more lies 2.02 eV higher. But absorption is strong just above that gap, so the transition across the least direct gap doesn't describe the edge.", "Some polarisation reaches 1 per μm at 1.62 eV, and at 1.81 eV all of them do, a spread of 0.19 eV. The first polarisation lies at 31° from c and the last at 41° from a, 89° apart.", "Up to 9 eV, the mean ε₂, smoothed by 0.1 eV, has 6 peaks, of which the lowest in energy and the most prominent are 8.9 at 1.9 eV, 5.5 at 3.7 eV, 3.0 at 4.8 eV and 4.2 at 5.6 eV.", "Light of 589 nm lies above the direct gap, so the index there is the real part of a complex one, which we haven't tested and which can change fast with the wavelength. The mean index doesn't rise from 656 nm to 486, where it is 2.71 and 1.49, so it has no Abbe number.", "The mean indices, the absorption, its onsets and the efficiency are from n and k averaged over the three principal polarisations, whose permittivities are the eigenvalues of the complex tensor. The electronic permittivity is the mean of those eigenvalues in the static limit, and so needn't be the mean index squared. At 589 nm the three polarisations have indices of 1.31, 1.41 and 2.16, and coefficients 4πk/λ of 84, 0.20 and 0.24 per μm. The onsets that are given for single polarisations are for linear ones, which needn't be these. Where the polarisations differ much, a real film or powder can be far from their mean, depending on its grains' size and orientation. For the first polarisation, ε₁ is negative, and a flat face would reflect 75% of the light, so the coefficient says how fast light dies away inside the crystal, and not how much of a beam is absorbed. Strong transitions at lower photon energies push at least one polarisation's ε₁ near or below zero there. Local fields and those transitions' lifetimes would move and weaken that resonance, so the values at this wavelength are only rough.", "Sunlight (AM1.5G) offers 25.9 mA/cm² above the band gap of 1.59 eV, of which a film 500 nm thick on a mirror, with no reflection at its front, absorbs 15.1. With only the radiative loss of a perfect absorber with that gap, a film's efficiency would be 17.7%.", "At photon energies where a polarisation has a negative ε₁ and an ε₂ under 0.05, it reflects light and hardly absorbs it, so its k counts as zero in the absorption, the onsets and the efficiency. That holds for a uniform film, and for these smeared lines, which have no far tails. Lines with tails could absorb much of that light, and so could a film of very fine grains, unless all three ε₁ are negative. Counting that k would raise the efficiency from 17.7 to 23.1%.", "The remaining notes are on the crystal's structure and ground state.", "Its volume ends 7% smaller than in the measured structure from which it began. The calculation leaves out thermal and zero-point expansion.", "In our tests on crystals of molecules, so narrow a gap in r²SCAN+rVV10 was typically 25 to 40% narrower than HSE06's, which may itself be too narrow."]}, "run_times": {"this_property": ["HSE06 single point with band energies (54 atoms, 36 k-points, bands at 6 k-points): 28 s on 32 vCPUs (AMD EPYC).", "r²SCAN+rVV10 single point with independent-particle optics (54 atoms, 36 k-points, 215 bands, k·p interpolation between the k-points): 65 s on 16 vCPUs (Intel Xeon).", "r²SCAN+rVV10 single point with independent-particle optics (54 atoms, 36 k-points, 1 k-point for the optics, 64 empty bands): 17 s on 16 vCPUs (AMD EPYC).", "Together these used 37 vCPU-minutes."]}}